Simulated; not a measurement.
{"formula": "ZnInGaO4", "space_group": "Cmcm", "property": "point defect", "of": {"defect": "N on O's site", "site": ["O", "8g", 0.2389, 0.5086, 0.25]}, "method": {"name": "DD-RSH-CAM supercell at one k-point, with the atoms held where r²SCAN left them after a search in PBEsol, and corrected for its size", "program": "VASP 6.6.1, with our DFT code for the band gap and the permittivities, and pydefect 0.10.1 for the correction", "known_error": "Four deep acceptors' levels were 0.4 to 1.2 eV deeper than measured."}, "notes": ["Charges from +1 to −1 were calculated, in a supercell of 84 atoms whose images lie 9.8 Å apart. There, at one mean-value k-point, away from Γ, VASP relaxed nine defect structures with PBEsol, and then, with r²SCAN, the best at each charge that the defect held. A relaxation stops, often at its first step in the second functional, once it is predicted to gain under 4 meV more in the first or 8 meV in the second, and that gain is counted. One that runs out of steps may have up to 50 meV left. The size correction (after Kumagai and Oba) uses a static permittivity of 9 to 23 by axis. Of two sites it is on the one that is lowest at a charge of −1, by 0.43 eV in PBEsol. Its other charges were started only there, and on another site its levels may differ.", "Only the nearest neighbours are listed, so longer bonds may be left out.", "The remaining notes are on the crystal's structure and ground state.", "The gap of an oxide of Zn, Cd, In or tetravalent Sn in r²SCAN is often half the real one."], "caution": "Some of these results are doubtful; see the notes after them.", "structure": {"cell": {"a": 5.797, "b": 8.96, "c": 6.419}, "sites": [["Zn", "4c", 0, 0.3383, 0.25], ["In", "4a", 0, 0, 0], ["Ga", "4c", 0, 0.6536, 0.25], ["O", "8f", 0, 0.2367, 0.5119], ["O", "8g", 0.2389, 0.5086, 0.25]], "relaxed_in": "r²SCAN", "starting_structure": "a calculated one from the Alexandria database"}, "values": {"host_band_gap_eV": 4.08, "stable_charges": [1, 0, -1], "transition_levels": [{"charges": "+1/0", "above_valence_band_eV": 0.2, "below_conduction_band_eV": 3.88}, {"charges": "0/-1", "above_valence_band_eV": 2.36, "below_conduction_band_eV": 1.71}]}, "ground_state": {"method": "r²SCAN", "program": "our DFT code", "energy_above_hull_meV_per_atom": 62, "magnetic_order": "none"}, "notes_on_the_results": {"notes": ["VASP then ran DD-RSH-CAM on three of the defect's structures and on the perfect cell, with the atoms held. Those are the states that were stable in r²SCAN or might become so, and the hybrid hasn't tested any other charge. The valence-band top is the perfect cell's highest level, moved by r²SCAN's step from its k-point to the true top, and the gap of 4.1 eV is DD-RSH-CAM's by our DFT code. DD-RSH-CAM's share of exact exchange falls from 100% at short range to 24% at long range, which is the inverse of the crystal's electronic permittivity, and is half way between at 0.3 Å.", "As the Fermi level rises through the gap, the defect's charge goes from +1 to 0, then −1. (+1/0) lies 0.20 eV above the valence-band top and 3.88 eV below the conduction-band bottom. (0/−1) lies 2.36 eV above the valence-band top and 1.71 eV below the conduction-band bottom.", "Counting from the valence-band top, the study from r²SCAN's energies, in HSE06's gap of 2.7 eV, has (0/−1) at 1.37 eV. That puts (0/−1) 1.37 eV below HSE06's conduction-band bottom.", "At a charge of −1, it has 1 Ga at 1.87 Å, 1 Zn at 1.96 Å and 2 In at 2.14 Å, where O had 1 Ga at 1.90 Å, 1 Zn at 2.06 Å and 2 In at 2.21 Å. At a charge of 0, with one unpaired electron and 72% of the atoms' spin on one N, it has 1 Ga at 1.92 Å, 1 Zn at 2.01 Å and 2 In at 2.23 to 2.25 Å, where O had 1 Ga at 1.90 Å, 1 Zn at 2.06 Å and 2 In at 2.21 Å. At a charge of +1, it has 1 O at 1.77 Å, 1 Ga at 1.89 Å, 1 Zn at 2.08 Å and 2 In at 2.31 Å, where O had 1 Ga at 1.90 Å, 1 Zn at 2.06 Å and 2 In at 2.21 Å, and one O atom has moved 0.8 Å towards the defect's site.", "At a charge of +1, DD-RSH-CAM leaves a force of 0.8 eV/Å, net of any in the perfect cell, on an atom, so that state might gain up to some tenths of an eV by relaxing.", "In the study in r²SCAN, the last hole at a charge of +1 is bound hardly more deeply, if at all, than one that traps itself in the perfect crystal, which gains 0.54 eV with its self-interaction avoided. So it may belong or pass to the host, and that charge may not be stable. In our tests on nine oxides of Zn, Cd or main-group metals, DD-RSH-CAM's gap was always wider than the measured one, by 0.7 eV on average. So this gap may be too wide, and levels may lie nearer one edge or both than is given.", "The remaining notes are on the crystal's structure and ground state.", "Another structure of this formula, one from the Materials Project in space group R3m, lies 40 meV per atom below the crystal."]}, "run_times": {"this_property": ["Our DFT code, r²SCAN DFPT permittivity and Born charges with their ground state (14 atoms, 96 k-points, further k-points of its own for the field's response): 48 s on 16 vCPUs (AMD EPYC).", "Our DFT code, RPA@r²SCAN dielectric matrix at one q-point with its ground state (14 atoms, 4 k-points, 696 empty bands, 150 eV screening cutoff): 20 s on 16 vCPUs (AMD EPYC).", "Our DFT code, DD-RSH-CAM single point (14 atoms, 64 k-points): 34 s on 16 vCPUs (AMD EPYC).", "Our DFT code, r²SCAN single point (14 atoms, 60 k-points): 9 s on 4 vCPUs (AMD EPYC).", "Our DFT code, HSE06 single point (14 atoms, 64 k-points): 37 s on 16 vCPUs (AMD EPYC).", "Our DFT code, r²SCAN single point with band energies (14 atoms, 180 k-points, bands at 4 k-points): 11 s on 4 vCPUs (AMD EPYC).", "Our DFT code, r²SCAN DFPT Γ-point phonons, permittivity and Born charges with their ground state (14 atoms, 96 k-points, further k-points of its own for the field's response): 45 s on 16 vCPUs (AMD EPYC).", "pydefect, finite-size charge corrections, 10 runs: 2 to 4 s each on 4 vCPUs (AMD EPYC), summing to 29 s.", "Its runs, timed or not, include those on the perfect crystal, and the semilocal search for the defect's structures."]}}